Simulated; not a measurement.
{"formula": "BiMgTiO5", "space_group": "P2_1/c", "property": "band gap", "method": {"name": "HSE06, without phonons or spin–orbit coupling, but for the values that name the coupling", "program": "dft", "known_error": "In our tests HSE06 closed several narrow gaps, of up to 0.3 eV, and an optical one of 0.75 eV. A zero can also be false where the real crystal has a lower symmetry."}, "notes": ["The calculation keeps the crystal's symmetry, so it could miss a gap that needs orbitals or charges to order, or atoms to pair."], "caution": "The crystal's structure or ground state is in some doubt; see the notes after the results.", "structure": {"cell": {"a": 5.288, "b": 10.738, "c": 8.336, "beta": 110.7}, "sites": [["Bi", "4e", 0.0457, 0.1053, 0.1598], ["Mg", "4e", 0.4621, 0.0902, 0.8339], ["Ti", "4e", 0.144, 0.6202, 0.952], ["O", "4e", 0.1555, 0.541, 0.1557], ["O", "4e", 0.182, 0.1986, 0.6724], ["O", "4e", 0.2459, 0.0347, 0.9918], ["O", "4e", 0.3015, 0.7272, 0.5143], ["O", "4e", 0.3129, 0.5468, 0.8188]], "relaxed_in": "r²SCAN", "starting_structure": "a calculated one from the Materials Project"}, "values": {"band_gap_eV": 0.0, "band_gap_with_spin_orbit_eV": 0.0}, "ground_state": {"method": "r²SCAN", "program": "dft", "energy_above_hull_meV_per_atom": 129, "band_gap_eV": 0.0, "band_gap_with_spin_orbit_eV": 0.0, "magnetic_order": "none"}, "notes_on_the_results": {"notes": ["When HSE06 is made self-consistent with spin–orbit coupling, there is still no gap.", "The remaining notes are on the crystal's structure and ground state.", "Learned potentials relaxed some other structures of this formula and put them higher, and DFT didn't calculate them, so one may still be lower.", "The ground state's Fermi level lies about 0.6 eV above a gap of about 0.8 eV, with 4 electrons between them for every 32 atoms, and about 0.6 eV below a gap of about 2.8 eV, with 4 holes between them for every 32 atoms."]}, "run_times": {"this_property": ["HSE06 single point with band energies (32 atoms, 40 k-points, bands at 10 k-points): 53 s on 32 vCPUs (AMD EPYC).", "HSE06 single point (32 atoms, 40 k-points): 40 s on 32 vCPUs (AMD EPYC).", "r²SCAN+SOC single point with band energies (32 atoms, 72 k-points, with a search for the band edges over many further k-points): 74 s on 16 vCPUs (AMD EPYC).", "HSE06+SOC single point with band energies (32 atoms, 40 k-points, bands at 4 k-points): 31 min on 8 vCPUs (AMD EPYC).", "Together these used 5.3 vCPU-hours."]}}